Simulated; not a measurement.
{"property": "how strain changes a point defect's energies", "host": "zinc-blende InP", "formula": "InP", "defect": "Be on a site of In paired with an interstitial H", "symbol": "Be_In–H_i", "method": "Plane-wave PAW DFT, in a supercell of 256 sites with one k-point away from Γ, Gaussian smearing of 0.01 eV and no symmetry, at 0 K and without vibrations, dispersion or spin–orbit coupling. Each charge starts from its own lowest site, structure and spin, which a search of many sites, rebonded shapes and random moves had found in r²SCAN and HSE06, without strain and with an older build. HSE06 relaxed the atoms to 0.005 eV/Å without strain, and to 0.01 at each strain of the series. DD-r²SCAN and r²SCAN each moved the atoms again, without strain. Each method has its own lattice and elastic constants, and its cutoff's middle is 510 eV in HSE06, 570 eV in DD-r²SCAN and 570 eV in r²SCAN. DD-r²SCAN is a dielectric-dependent global hybrid on r²SCAN, whose 10.3% of exact exchange is the inverse of r²SCAN's optical permittivity. Each relaxed cell was searched for lower electronic states. A strained one starts from the unstrained structure and magnetic order, so another form may come lower under strain. Dipoles come from the stress less the perfect supercell's, averaged over the defect's own symmetry.", "known_error": "Against measurements, and as a share of their mean size, HSE06 missed the volumes of 12 dopants in Si, Ge, GaAs and diamond by 20% on average, the pressure shifts of 16 levels in Si, Ge, GaAs and InP by 19%, and the traceless dipoles of 6 defects in Si and diamond by 26%, with every clear sign right. Most of those levels' shifts are largely the band's own. No other host was checked, and so no oxide or nitride.", "definitions": "Strain and stress are positive in tension. The conventional cell's a lies along x and its b in the plane of x and y, and tensors are listed as xx, yy, zz, yz, xz and xy. The elastic dipole is minus the formation energy's slope in the strain, with the atoms' chemical potentials fixed. The relaxation volume is that energy's slope in the pressure, where 1 Å³ is 6.24 meV/GPa. It's the crystal's change of volume at a fixed number of sites. An atom's listed neighbours are only its nearest, and may leave out bonds that are over about a tenth longer. Under biaxial strain the crystal is a film on the named plane with a free face, and under uniaxial stress a bar along the named direction with free sides, both by linear elasticity. Slopes are for the printed orientation under each equivalent plane or direction. The series takes at each sign the one that lowers the energy most, as if the defect could turn.", "notes": [], "host_crystal": {"space_group": "F-43m", "a_b_c_Å": {"HSE06": [5.902, 5.902, 5.902], "DD-r²SCAN": [5.892, 5.892, 5.892], "r²SCAN": [5.907, 5.907, 5.907]}, "volume_per_atom_Å3": {"HSE06": 25.7, "DD-r²SCAN": 25.57, "r²SCAN": 25.76}, "bulk_modulus_GPa": {"HSE06": 69, "DD-r²SCAN": 71, "r²SCAN": 68}, "elastic_constants_in_HSE06_GPa": {"C11": 100, "C12": 54, "C44": 47}, "band_gap_eV": {"HSE06": 1.36, "DD-r²SCAN": 1.53, "r²SCAN": 1.03}, "gap_under_pressure_meV_per_GPa": {"HSE06": 88.6, "DD-r²SCAN": 87.6, "r²SCAN": 85.4}}, "states": [{"charge": 0, "net_spin_μB": 0, "structure_in_HSE06": {"point_group_within_0.04_Å": "3m", "in_words": "One Be has 1 H at 2.06 Å and 3 P at 2.17 Å, and lies 0.64 Å from a site of In, which in the perfect crystal has 4 neighbours at a mean 2.56 Å. One H lies between the sites, with 1 P at 1.42 Å.", "nearest_atoms_Å": ["Be 0.60 -0.60 -0.60", "H -0.60 0.60 0.60", "P -1.41 1.41 1.41", "P -1.06 -1.58 -1.58", "P 1.58 1.06 -1.58", "P 1.58 -1.58 1.06"]}, "Bader_charges_and_volumes_in_HSE06": "Be +1.59 e and 2.9 Å³; H -0.52 e and 9.0 Å³; the perfect host's In +0.99 e and 21.4 Å³; the perfect host's P -0.99 e and 30.0 Å³", "elastic_dipole_eV": {"HSE06": [-4.5, -4.5, -4.5, 1.9, -1.9, -1.9], "DD-r²SCAN": [-4.5, -4.5, -4.5, 1.9, -1.9, -1.9], "r²SCAN": [-4.5, -4.5, -4.5, 1.8, -1.8, -1.8]}, "relaxation_volume_Å3": {"HSE06": -10.4, "DD-r²SCAN": -10.1, "r²SCAN": -10.5}, "slopes_of_the_formation_energy": {"meV_per_%_of_biaxial_strain": {"(0 0 1), (0 1 0), (1 0 0)": {"HSE06": 42, "DD-r²SCAN": 41, "r²SCAN": 41}}, "meV_per_%_of_strain_under_uniaxial_stress": {"[1 1 0], [0 1 -1], [1 0 1]": {"HSE06": 40, "DD-r²SCAN": 39, "r²SCAN": 38}, "[1 -1 0], [1 0 -1], [0 1 1]": {"HSE06": 1, "DD-r²SCAN": 1, "r²SCAN": 2}}}}], "agreement_of_the_methods": "Each of the defect's volumes and slopes has 3 methods. Of the 3 that aren't close to zero, they agree on every sign, and their range is a median 4% of the largest size. ", "series_in_HSE06": {"hydrostatic_pressure": {"volume_change_%": [-1.5, 0.0, 1.5], "pressure_GPa": [1.08, 0.0, -1.0], "band_gap_eV": [1.456, 1.364, 1.272], "charge_0": {"change_in_formation_energy_meV": [-70, 0, 64], "mean_distance_from_Be_to_its_1_nearest_H_Å": [2.024, 2.064, 2.106], "mean_distance_from_H_to_its_1_nearest_P_Å": [1.416, 1.418, 1.419]}}, "biaxial_strain_on_(0 0 1)_unless_another_is_named": {"strain_%": [-2.0, -1.0, 0.0, 1.0, 2.0], "stress_GPa": [-2.05, -0.99, 0.0, 0.94, 1.82], "volume_change_per_unit_strain": 0.93, "band_gap_eV": [1.398, 1.384, 1.364, 1.24, 1.119], "charge_0": {"change_in_formation_energy_meV": [-97, -45, 0, 39, 71], "mean_distance_from_Be_to_its_1_nearest_H_Å": [2.025, 2.041, 2.064, 2.095, 2.13], "mean_distance_from_H_to_its_1_nearest_P_Å": [1.418, 1.417, 1.418, 1.418, 1.419]}}, "uniaxial_stress_along_[1 1 0]_unless_another_is_named": {"strain_%": [-1.0, 0.0, 1.0], "stress_GPa": [-0.97, 0.0, 0.94], "volume_change_per_unit_strain": 0.46, "band_gap_eV": [1.339, 1.364, 1.302], "charge_0": {"direction": ["[1 1 0]", null, "[1 -1 0]"], "change_in_formation_energy_meV": [-40, 0, -2], "mean_distance_from_Be_to_its_1_nearest_H_Å": [2.07, 2.064, 2.099], "mean_distance_from_H_to_its_1_nearest_P_Å": [1.418, 1.418, 1.418]}}}, "run_times": ["HSE06 relaxation and search for lower states of the perfect supercell, in the DFT code (256 atoms): 87 s on one H200.", "HSE06 relaxation and search for lower states, in the DFT code (257 atoms): 115 s on one H100.", "HSE06 relaxations and searches for lower states under strain of the perfect supercell, in the DFT code, 3 runs (256 atoms): 165 to 314 s each on one H200.", "HSE06 relaxations and searches for lower states under strain of the perfect supercell, in the DFT code (256 atoms): 186 s on one H100.", "HSE06 relaxations and searches for lower states under strain, in the DFT code (257 atoms): 783 s on one H100.", "DD-r²SCAN relaxation and search for lower states of the perfect supercell, in the DFT code (256 atoms): 119 s on one H200.", "DD-r²SCAN relaxation and search for lower states, in the DFT code (257 atoms): 142 s on one H100.", "r²SCAN relaxation and search for lower states of the perfect supercell, in the DFT code (256 atoms): 238 s on 32 vCPUs (AMD EPYC).", "r²SCAN relaxation and search for lower states, in the DFT code (257 atoms): 589 s on 32 vCPUs (AMD EPYC 9755)."]}